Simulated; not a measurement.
{"formula": "Ba4BiPO", "space_group": "I4mm", "property": "refractive index and optical absorption", "method": {"name": "r²SCAN+rVV10 by independent particles, moved to HSE06's gap, without excitons, local fields, phonons or spin–orbit coupling", "program": "dft", "known_error": "In our tests on 54 crystals with direct gaps over 1.2 eV, it missed the refractive index measured below the gap by 3% on average, while Abbe numbers were about a quarter too high, and absorption near the edge was often only half the measured."}, "notes": ["If p, d or f levels of Bi form a band edge, spin–orbit coupling mixes them, which can shrink the spread between polarisations.", "The onsets share the error of HSE06's gap. In our tests on 56 compounds of Tl, Pb or Bi, HSE06 without spin–orbit coupling missed the measured gap by 0.5 eV on average, and was usually too wide.", "Coordinates of k are in the reciprocal axes of the conventional cell.", "The remaining notes are on the crystal's structure and ground state.", "The ground state's two gaps alone don't show whether spin–orbit coupling has inverted the bands.", "Without spin–orbit coupling, the gap in r²SCAN+rVV10 of a compound of Pb, Bi or Po can be far wider than the real one, as it is in PbTe and Bi₂Te₃.", "With spin–orbit coupling a gap in r²SCAN+rVV10 is usually too narrow, unless the bands are inverted, so it needn't be nearer the real one than the gap without."], "caution": "Some of these results are doubtful; see the notes after them.", "structure": {"cell": {"a": 5.148, "c": 18.263}, "sites": [["Ba", "2a", 0, 0, 0], ["Ba", "2a", 0, 0, 0.3603], ["Ba", "4b", 0, 0.5, 0.1601], ["Bi", "2a", 0, 0, 0.8055], ["P", "2a", 0, 0, 0.536], ["O", "2a", 0, 0, 0.1389]], "relaxed_in": "r²SCAN+rVV10", "starting_structure": "a calculated one from the Open Quantum Materials Database"}, "values": {"refractive_index_at_long_wavelengths": 2.83, "electronic_permittivity": 8.0, "refractive_index_at_589_nm": 3.36, "refractive_index_at_589_nm_by_polarisation": {"across c": 3.24, "along c": 3.59}, "birefringence_at_long_wavelengths": 0.052, "birefringence_at_589_nm": 0.353, "abbe_number": null, "onset_of_direct_absorption_at_1_per_μm_eV": 1.14, "onset_above_band_gap_eV": 0.03, "onset_of_direct_absorption_at_10_per_μm_eV": 2.19, "direct_absorption_at_589_nm_per_μm": 7.6, "efficiency_of_an_ideal_solar_cell_0.5_μm_thick_by_direct_absorption_percent": 31.6}, "ground_state": {"method": "r²SCAN+rVV10", "program": "dft", "energy_above_hull_meV_per_atom": 2, "magnetic_order": "none"}, "notes_on_the_results": {"notes": ["Every transition is moved up by 0.27 eV, which makes the least direct gap 1.11 eV, as in HSE06. That is also its band gap.", "The transition across r²SCAN+rVV10's least direct gap, at the zone-boundary point k = (0, 0, 1), is allowed: its Kane energy 2|p|²/m is 2.39 eV, as a mean over polarisations (3.6 across c and 0.00 along c). That is summed over the 2 transitions within about 0.03 eV of the lowest.", "Some polarisation reaches 1 per μm at 1.12 eV, and at 1.72 eV all of them do, a spread of 0.60 eV. By axis, it is first reached at 1.12 eV across c and 1.72 eV along c.", "Up to 8 eV, the mean ε₂, smoothed, has a peak of 11 at 3.0 eV.", "Light of 589 nm lies above the direct gap, so the index there is the real part of a complex one, which we haven't tested and which can change fast with the wavelength. The mean index rises by 0.4378 from 656 to 486 nm, for an Abbe number of 5.4, which doesn't count, since the crystal absorbs at or near those wavelengths.", "Sunlight (AM1.5G) offers 44.0 mA/cm² above the band gap of 1.11 eV, of which a film 500 nm thick on a mirror, with no reflection at its front, absorbs 42.0. With only the radiative loss of a perfect absorber with that gap, a film's efficiency would be 31.6%.", "Spin–orbit coupling, which is left out, narrows the least direct gap by 0.42 eV, and may move the onsets by as much. The absorption at 589 nm could then be much stronger. A solar cell's efficiency could be far from this one.", "Spin–orbit coupling may invert these bands, which would make this spectrum's edge false."]}, "run_times": {"this_property": ["HSE06 single point (7 atoms, 64 k-points): 17 s on 16 vCPUs (AMD EPYC).", "r²SCAN+rVV10 single point with independent-particle optics, 2 runs (7 atoms, 147 k-points): 39 s (1 k-point for the optics, 33 empty bands) and 3.6 min (62 empty bands) on 4 vCPUs (AMD EPYC).", "Together these used 22 vCPU-minutes."]}}